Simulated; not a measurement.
{"formula": "La2WO6", "space_group": "P2_12_12_1", "property": "point defect", "of": {"defect": "Zr on La's site", "site": ["La", "4a", 0.0676, 0.0844, 0.9154]}, "method": {"name": "r²SCAN supercell at one k-point, searched from several starting structures in PBEsol, relaxed in VASP, given its energies by single points in our DFT code, corrected for its size, and set against HSE06's band edges", "program": "VASP 6.6.1 for the supercells' structures, with our DFT code for their energies, our DFT code for the band edges and the permittivity, and pydefect 0.10.1 for the correction", "known_error": "Twenty donors' levels were 0.15 eV from measured ones on average, but the seven deeper than 0.1 eV were 0.4 off and the worst 1.4; formation energies were 0.5 eV off for Schottky and Frenkel pairs, nearly all in halides, and a like calculation of neutral oxygen vacancies was 0.8 eV off. All those tests but the oxygen vacancies' had VASP's energies for the supercells, and not our DFT code's. The cells weren't relaxed again in our DFT code, which would usually change the energies only slightly. A capture's relaxation and emission peak are more sensitive to that."}, "notes": ["The remaining notes are on the crystal's structure and ground state.", "In a wide-gap oxide of Ti, V, Nb, Ta, Mo or W, the gap in r²SCAN is typically 0 to 15% below the measured edge of absorption, by our tests."], "caution": "Some of these results are doubtful; see the notes after them.", "values": {"host_band_gap_eV": 4.75, "stable_charges": [2, 1, 0], "further_charges_may_be_stable": true, "transition_levels": [{"charges": "+2/+1", "above_valence_band_eV": 1.07, "below_conduction_band_eV": 3.68}, {"charges": "+1/0", "above_valence_band_eV": 3.8, "below_conduction_band_eV": 0.95, "kind": "electron localised at the defect"}], "formation_energy_with_fermi_level_at_valence_band_top_eV": {"+2": -3.81, "+1": -2.74, "0": 1.06}, "formation_energy_with_fermi_level_in_mid_gap_eV": -0.37, "growth_for_these_energies": {"favours_the_defect": "most", "chemical_potentials_from_elements_at_0_K_eV": {"Zr": -4.53, "La": -4.63}, "in_equilibrium_with": ["elemental W", "solid La₂W₂O₉ (structure by analogy)", "solid La₂Zr₂O₇ from the Materials Project"]}, "unpaired_electrons": {"+2": 1, "+1": 0, "0": 1}, "capture_of_a_carrier": {"charge_before": 2, "captures": "electron", "zero_phonon_line_eV": 3.68, "relaxation_energy_eV": 1.4, "mean_phonon_energy_meV": 50, "huang_rhys_factor": null, "classical_barrier_to_nonradiative_capture_eV": null, "emission_peak_if_radiative_eV": 2.28, "emission_width_at_300_K_eV": 0.72}}, "structure": {"cell": {"a": 7.517, "b": 10.39, "c": 12.809}, "sites": [["La", "4a", 0.02, 0.2229, 0.4131], ["La", "4a", 0.0676, 0.0844, 0.9154], ["La", "4a", 0.2367, 0.0476, 0.1739], ["La", "4a", 0.2387, 0.5544, 0.3657], ["W", "4a", 0.0353, 0.3778, 0.1308], ["W", "4a", 0.051, 0.7287, 0.819], ["O", "4a", 0.0011, 0.2928, 0.8162], ["O", "4a", 0.0227, 0.5576, 0.7701], ["O", "4a", 0.0256, 0.2033, 0.081], ["O", "4a", 0.0286, 0.9433, 0.0704], ["O", "4a", 0.0496, 0.5451, 0.2069], ["O", "4a", 0.0986, 0.9474, 0.4814], ["O", "4a", 0.1514, 0.2485, 0.6107], ["O", "4a", 0.1746, 0.6571, 0.9351], ["O", "4a", 0.1747, 0.3042, 0.2485], ["O", "4a", 0.1768, 0.8821, 0.8505], ["O", "4a", 0.1788, 0.8518, 0.2943], ["O", "4a", 0.2509, 0.5897, 0.5556]], "relaxed_in": "r²SCAN", "starting_structure": "a calculated one from the Materials Project"}, "ground_state": {"method": "r²SCAN", "program": "our DFT code", "energy_above_hull_meV_per_atom": 7, "magnetic_order": "none"}, "notes_on_the_results": {"notes": ["Charges from +2 to −1 were calculated, in a supercell of 144 atoms whose images lie 12.8 Å apart. There, at one mean-value k-point, away from Γ, VASP relaxed 14 defect structures with PBEsol, and then, with r²SCAN, the best at each charge that the defect held. A relaxation stops, often at its first step in the second functional, once it is predicted to gain under 4 meV more in the first or 8 meV in the second, and that gain is counted. One that runs out of steps may have up to 50 meV left. The size correction (after Kumagai and Oba) uses a static permittivity of 28 to 48 by axis. Of three sites it is on the one that is lowest at a charge of +1, by 0.33 and 0.98 eV in PBEsol. Its other charges were started only there, and on another site its levels may differ. Of the four sites that La has, only three were calculated.", "Aligned by the mean electrostatic potential, HSE06's valence-band top lies 0.69 eV below r²SCAN's, and its conduction-band bottom 0.43 eV above r²SCAN's, whose gap is 3.63 eV with the supercell's settings. These values leave out spin–orbit coupling, which narrows the ground state's gap by 0.09 eV. Unless it is said below, a deep level stays put while those edges move, so its depth changes by that edge's shift.", "The formation energies and levels are from single points in our DFT code with r²SCAN, at the same k-point, on the structures that VASP relaxed: the perfect cell's and the defect's at charges of +2, +1, 0 and −1, and also as the trapped electron distorts it. The elements' energies are our DFT code's too, as the chemical potentials are. The structures, the spins, the orbitals that decide which states count and the relaxation that follows a capture are VASP's. So are r²SCAN's own gap and band edges above, and the energy by which the perfect crystal traps a carrier, which therefore compares only roughly with the energies here.", "At the level (+1/0) the electron is localised on a single W (one with 6 O neighbours). Its energy is taken from the orbital that it fills, in the distorted cell with that orbital empty, since r²SCAN would spread it out, and moves with the conduction-band bottom from r²SCAN to HSE06. It isn't known whether the defect can turn negative, since no starting structure put a second electron into the first one's distortion.", "At a charge of +1, it has 7 O at 2.05 to 2.46 Å, where La had 8 O at 2.40 to 2.67 Å (of which 1 O is now 3.26 Å away), and 2 O atoms have moved 0.6 to 0.7 Å towards the defect's site. At a charge of +2, with one unpaired electron and 64% of the atoms' spin on one O, it has 7 O at 2.05 to 2.49 Å, where La had 8 O at 2.40 to 2.67 Å (of which 1 O is now 3.04 Å away), and 2 O atoms have moved 0.6 to 0.7 Å towards the defect's site. At a charge of 0 the defect has the localised electron. 71% of its orbital is on one W, with 6% on one O nearby. The W's 6 bonds to O, of 1.79 to 2.22 Å, lengthen by between 0.00 and 0.08 Å.", "At a charge of +2 the defect can capture an electron from the conduction-band bottom, which frees 3.68 eV. The atoms then move, by 5.3 amu^½ Å in mass-weighted distance, and give 1.40 eV to phonons, so the emission peaks at 2.28 eV. Of that relaxation, 0.28 eV is the correction for the cell's size, mostly for the ions' polarisation beyond it. The motion and its forces are only those within the cell. By the forces that set off that motion, the phonons' mean energy is 50 meV. That makes the band 0.62 eV wide at half its height in the cold, and 0.72 eV at 300 K. The classical barrier to capture and the Huang–Rhys factor are too sensitive to the small forces that were left on the initial structure to be given. Any error in HSE06's gap passes into these energies. Stiff modes rule the phonons' mean energy, so a Huang–Rhys factor made from it would be a lower bound. This isn't the light of a transition within Zr's own d or f shells, which wasn't calculated. The electron is taken from its band's edge, though by this method it first traps itself in this crystal, by 0.84 eV, which would lower the zero-phonon line by as much. In our tests in GaN, this method's emission peaks were 0.15 to 0.9 eV too low.", "Where Zr has a partly filled d or f shell, its levels are less sure, since r²SCAN misplaces such a shell. At a charge of −1 the extra electrons spread widely from each of the search's usual starting structures that settled in PBEsol, whose conduction band lies too low. A DX centre isn't ruled out.", "By this method an electron also traps itself in the perfect crystal, by 0.84 eV, so no more than the rest of its depth binds it to the defect.", "O₂ is taken as no richer than at 1000 K and 1 bar, and all else is at 0 K. With the Fermi level less than 2.74 eV above the valence-band top its energy is below zero, so it would form until it had pushed the Fermi level back.", "By this method, the last hole at a charge of +2 is bound hardly more deeply, if at all, than one that traps itself in the perfect crystal, which gains 1.03 eV with its self-interaction avoided. So it may belong or pass to the host, and that charge may not be stable. Only the nearest neighbours are listed, so longer bonds may be left out. In such a compound of W, HSE06's gap may be too wide as well as too narrow, and the levels' depths err with it. The edges' error also passes into the formation energies of charged states, and of those with a shallow or localised carrier.", "The remaining notes are on the crystal's structure and ground state.", "The crystal lies 7 meV per atom above another structure of this formula, one from the Materials Project in space group P2_12_12_1 too but with its atoms arranged differently."]}, "run_times": {"this_property": ["Our DFT code, r²SCAN single point (72 atoms, 12 k-points): 78 s on 4 vCPUs (Intel Xeon Platinum 8259CL).", "Our DFT code, HSE06 single point with band energies (72 atoms, 4 k-points, bands at 5 k-points): 13 min on 32 vCPUs (AMD EPYC).", "Our DFT code, r²SCAN single point with band energies (72 atoms, 24 k-points, bands at 4 k-points): 2.6 min on 4 vCPUs (Intel Xeon 6975P-C).", "Our DFT code, r²SCAN DFPT Γ-point phonons, permittivity and Born charges with their ground state (72 atoms, 12 k-points, further k-points of its own for the field's response): 10 min on 16 vCPUs (AMD EPYC).", "pydefect, finite-size charge corrections, 27 runs: 2 to 6 s each on 4 vCPUs, summing to 86 s.", "Our DFT code, r²SCAN single point, 6 runs (144 atoms, 1 k-point): from 98 s (charged cell) to 4.7 min (spin-polarised, charged cell) on 4 vCPUs (Intel Xeon), summing to 19 min.", "Our DFT code, r²SCAN single point with band energies (72 atoms, 24 k-points, bands at 12 k-points): 2.9 min on 4 vCPUs (Intel Xeon).", "Its runs, timed or not, include those on the perfect crystal, and any on an element, but not those behind its hull of competing phases."]}}